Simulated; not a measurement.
{"formula": "Th2MgRuTl", "space_group": "P2_1/m", "property": "Mössbauer parameters", "of": {"nucleus": "99Ru"}, "method": {"name": "r²SCAN", "program": "dft", "known_error": "In our tests its isomer shifts missed 11 measured ones by 0.06 mm/s on average, of a range of 1.9."}, "notes": ["The parameters are for atoms at rest. Velocities are for the γ ray of 89.4 keV. The coupling is eQVzz, for the excited level's tabulated quadrupole moment Q of +231 mb (Stone, IAEA, INDC(NDS)-0833, 2021).", "The isomer shift is against Ru metal, from the density at the nucleus by a straight line that is fitted to the measured shifts of 11 sites. Four of those are complex ions, which we calculated in salts of our own choice. We haven't compared this nucleus's calculated couplings with measured ones.", "Spin–orbit coupling is left out, which can move the gradients at and beside Th and Tl. In our tests it moved some heavy elements' by next to nothing, and Bi's in Bi₂Se₃ by over half."], "structure": {"cell": {"a": 8.241, "b": 4.036, "c": 8.371, "beta": 108.1}, "sites": [["Th", "2e", 0.0115, 0.25, 0.2304], ["Th", "2e", 0.6596, 0.25, 0.4104], ["Mg", "2e", 0.3525, 0.25, 0.9326], ["Ru", "2e", 0.1181, 0.25, 0.6179], ["Tl", "2e", 0.6846, 0.25, 0.8239]], "relaxed_in": "r²SCAN", "starting_structure": "a calculated one from the Alexandria database"}, "values": {"sites": {"Ru": {"isomer_shift_mm_per_s": 0.23, "quadrupole_coupling_mm_per_s": -1.41, "Vzz_1e21_V_per_m2": -18.2, "asymmetry": 0.32, "Vzz_axis": "towards a neighbouring Mg"}}}, "ground_state": {"method": "r²SCAN", "program": "dft", "energy_above_hull_meV_per_atom": 0, "magnetic_order": "none"}, "notes_on_the_results": {"notes": ["By Löwdin's projections, Ru's d orbitals hold 7.44 electrons, and dxy + dx²−y² − (dxz + dyz)/2 − dz² is 0.00, with z along the axis of Vzz. These counts move charge from anions to cations, so they compare only between sites with like neighbours, and to about 0.03 electron. A positive imbalance makes Vzz more positive, but uneven p orbitals, which aren't counted, often outweigh it."]}, "run_times": {"this_property": ["r²SCAN single point with electric field gradients, 2 runs (10 atoms): 44 s (1,440 k-points) and 45 s (704 k-points) on 16 vCPUs (Intel Xeon).", "r²SCAN single point (10 atoms, 336 k-points): 31 s on 16 vCPUs (Intel Xeon).", "Together these used 32 vCPU-minutes."]}}